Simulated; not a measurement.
{"formula": "TlLaIn2Cl6", "space_group": "R3", "property": "effective masses", "method": {"name": "r²SCAN+rVV10 without spin–orbit coupling or phonons, as the bare bands' conductivity masses, averaged over each edge's carriers at 300 K", "program": "The DFT code and BoltzTraP2 26.3.1", "known_error": "Without spin–orbit coupling, masses in compounds of Tl, Pb, Bi, Po or At can be far off, and in our tests on two lead chalcogenides were about four times the measured ones or more."}, "notes": ["A carrier's mass is the harmonic mean over directions.", "The distance to the next band is the least at one k-point, among the states within 0.1 eV of the edge.", "A density-of-states mass gives the effective density of states at 300 K, and can lie under the conductivity mass where a band isn't parabolic.", "Spin–orbit coupling on its heavy atoms can change the masses markedly.", "Coordinates of k are in the reciprocal axes of the conventional cell.", "The remaining notes are on the crystal's structure and ground state.", "Without spin–orbit coupling, the gap in r²SCAN+rVV10 of a halide of Tl or Pb is typically about 10% too narrow.", "With spin–orbit coupling a gap in r²SCAN+rVV10 is usually too narrow, so it needn't be nearer the real one than the gap without."], "caution": "The crystal's structure or ground state is in some doubt; see the notes after the results.", "values": {"electron_mass_mₑ": 1.9, "electron_masses_by_direction_mₑ": {"in the ab plane": 2.1, "along c": 1.7}, "electron_density_of_states_mass_mₑ": 5.3, "effective_density_of_conduction_states_at_300_K_per_cm3": 3.1e+20, "conduction_bottom_at": "near k = (0.33, 0.41, 0.14)", "distance_to_the_next_conduction_band_eV": 0.08, "hole_mass_mₑ": 2.1, "hole_masses_by_direction_mₑ": {"in the ab plane": 2.6, "along c": 1.5}, "hole_density_of_states_mass_mₑ": 1.8, "effective_density_of_valence_states_at_300_K_per_cm3": 6.1e+19, "valence_top_at": "zone-boundary point k = (0, 0, 1.5)", "distance_to_the_next_valence_band_eV": 0.25}, "structure": {"cell": {"a": 8.078, "c": 16.507}, "sites": [["Tl", "3a", 0, 0, 0], ["La", "3a", 0, 0, 0.467], ["In", "3a", 0, 0, 0.222], ["In", "3a", 0, 0, 0.7432], ["Cl", "9b", -0.0163, 0.5884, 0.1993], ["Cl", "9b", 0.0796, 0.4159, 0.0164]], "relaxed_in": "r²SCAN+rVV10", "starting_structure": "a calculated one from the Alexandria database"}, "ground_state": {"method": "r²SCAN+rVV10", "program": "dft", "energy_above_hull_meV_per_atom": 89, "magnetic_order": "none"}, "notes_on_the_results": {"notes": ["The remaining notes are on the crystal's structure and ground state.", "The crystal's relaxation moved far from the starting structure."]}, "run_times": {"this_property": ["r²SCAN+rVV10 single point with band energies, 2 runs (10 atoms, 50 k-points): 17 s (bands at 1 k-point) and 25 s (bands at 30 k-points) on 4 vCPUs (Intel Xeon).", "r²SCAN+rVV10 single point with band energies, 4 runs (10 atoms, 50 k-points): from 25 s (bands at 218 k-points) to 71 s (bands at 320 k-points) on 16 vCPUs (Intel Xeon), summing to 3.0 min.", "BoltzTraP2, band interpolation and Boltzmann transport (10 atoms, 11 bands, 477 irreducible k-points): 5 s on 4 vCPUs (AMD EPYC).", "Together these used 51 vCPU-minutes."]}}